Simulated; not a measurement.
{"formula": "Ca2MnSbO6", "space_group": "P2_1/m", "property": "electric field gradients and quadrupole couplings", "method": {"name": "r²SCAN+U (U = 1.7 eV on Mn)", "program": "dft", "known_error": "In our tests on 74 crystals, none a known magnet or with a U, 83 quadrupole couplings lay typically 10% from the measured ones, but small ones can be far off, and in four salts with nearly degenerate d orbitals Fe's Mössbauer splittings were mostly 1.6 to 3 times too large."}, "notes": ["The gradients are for atoms at rest. Vzz is the tensor's principal value of largest size. A coupling is the size of eQVzz/h, for the isotope's tabulated quadrupole moment Q (Stone, IAEA, INDC(NDS)-0833, 2021). A site's number counts its element's sites in the structure's order.", "Spin–orbit coupling is left out, which can move the gradients at and beside Sb. In our tests it moved some heavy elements' by next to nothing, and Bi's in Bi₂Se₃ by over half.", "The gradients are those of the magnetic state, whose order, uneven filling of the orbitals or slight distortion can give a site a gradient or an asymmetry that the structure's symmetry forbids. Where it makes a site's atoms differ, the largest is given. An NQR line leaves out the hyperfine field of that order, which would split it.", "The remaining notes are on the crystal's structure and ground state.", "A real form can lie above another if it is made at high pressure or temperature. DFT can also misrank two forms, as r²SCAN puts rutile above anatase, and hcp Co above bcc.", "In our tests on oxides, the gap in r²SCAN with a U missed measured ones by 0.5 eV on average, and was about as often too wide as too narrow.", "r²SCAN+U can choose the wrong magnetic order, or give one to a crystal that really has none."], "caution": "Some of these results are doubtful; see the notes after them.", "values": {"sites": {"Ca1": {"Vzz_1e21_V_per_m2": -2.16, "asymmetry": 0.23, "isotope": "43Ca", "quadrupole_coupling_size_MHz": 2.13, "highest_NQR_line_MHz": 0.454}, "Ca2": {"Vzz_1e21_V_per_m2": -3.16, "asymmetry": 0.73, "isotope": "43Ca", "quadrupole_coupling_size_MHz": 3.11, "highest_NQR_line_MHz": 0.63}, "Mn": {"Vzz_1e21_V_per_m2": -2.18, "asymmetry": 0.09, "isotope": "55Mn", "quadrupole_coupling_size_MHz": 17.4, "highest_NQR_line_MHz": 5.2}, "Sb": {"Vzz_1e21_V_per_m2": -12.0, "asymmetry": 0.82, "Vzz_axis": "towards a neighbouring O", "isotope": "121Sb", "quadrupole_coupling_size_MHz": 158, "highest_NQR_line_MHz": 43.0}, "O1": {"Vzz_1e21_V_per_m2": 9.77, "asymmetry": 0.28, "isotope": "17O", "quadrupole_coupling_size_MHz": 6.05, "highest_NQR_line_MHz": 1.79}, "O2": {"Vzz_1e21_V_per_m2": 8.91, "asymmetry": 0.29, "isotope": "17O", "quadrupole_coupling_size_MHz": 5.51, "highest_NQR_line_MHz": 1.63}, "O3": {"Vzz_1e21_V_per_m2": 9.84, "asymmetry": 0.17, "isotope": "17O", "quadrupole_coupling_size_MHz": 6.09, "highest_NQR_line_MHz": 1.82}, "O4": {"Vzz_1e21_V_per_m2": 9.95, "asymmetry": 0.13, "isotope": "17O", "quadrupole_coupling_size_MHz": 6.16, "highest_NQR_line_MHz": 1.84}}}, "structure": {"cell": {"a": 5.525, "b": 7.615, "c": 5.613, "beta": 93.96}, "sites": [["Ca", "2e", 0.0205, 0.25, 0.56], ["Ca", "2e", 0.5081, 0.25, 0.0388], ["Mn", "2a", 0, 0, 0], ["Sb", "2d", 0.5, 0, 0.5], ["O", "2e", 0.6018, 0.25, 0.4625], ["O", "2e", 0.9194, 0.25, 0.9653], ["O", "4f", 0.1977, 0.0473, 0.2966], ["O", "4f", 0.32, 0.0497, 0.7787]], "relaxed_in": "r²SCAN+U (U = 1.7 eV on Mn)", "starting_structure": "a calculated one from the Materials Project"}, "ground_state": {"method": "r²SCAN+U", "program": "dft", "energy_above_hull_meV_per_atom": 14, "magnetic_order": "antiferromagnetic"}, "notes_on_the_results": {"notes": ["By Löwdin's projections, Sb's p orbital along the axis of Vzz holds 0.60 electrons, and the two across it 0.60 each on average. These counts move charge from anions to cations, so they compare only between sites with like neighbours, and to about 0.03 electron. In our tests an imbalance of under 0.2 electron followed the gradient poorly.", "Where the asymmetry is near 1, Vzz's sign and axis say little.", "The remaining notes are on the crystal's structure and ground state.", "Another structure of this formula, one from the Materials Project in space group P-1, lies 13 meV per atom below the crystal.", "The electrons with a U may settle in several states, and this is the lowest that a search found in this cell."]}, "run_times": {"this_property": ["r²SCAN+U single point with electric field gradients (40 atoms, 84 k-points, spin-polarised): 67 s on 16 vCPUs (AMD EPYC).", "r²SCAN+U single point (40 atoms, 84 k-points, spin-polarised): 76 s on 16 vCPUs (AMD EPYC).", "Together these used 38 vCPU-minutes."]}}